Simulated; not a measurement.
{"formula": "Sr4FePtO8", "space_group": "Cmmm", "property": "band gap", "method": {"name": "HSE06, without phonons or spin–orbit coupling", "program": "dft", "known_error": "In our tests HSE06 left no gap in two magnets that are measured to have one of about 1 eV or more."}, "notes": ["The calculation keeps the crystal's symmetry, so it could miss a gap that needs orbitals or charges to order, or atoms to pair.", "Spin–orbit coupling, which is left out, can open a gap in a partly filled 4d or 5d shell.", "The remaining notes are on the crystal's structure and ground state.", "r²SCAN+U can choose the wrong magnetic order, or give one to a crystal that really has none."], "caution": "Some of these results are doubtful; see the notes after them.", "structure": {"cell": {"a": 5.547, "b": 12.468, "c": 5.552}, "sites": [["Sr", "4i", 0, 0.3561, 0], ["Sr", "4j", 0, 0.1429, 0.5], ["Fe", "2a", 0, 0, 0], ["Pt", "2c", 0.5, 0, 0.5], ["O", "4i", 0, 0.1576, 0], ["O", "4j", 0, 0.337, 0.5], ["O", "8o", 0.2489, 0, 0.2483]], "relaxed_in": "r²SCAN+U (U = 2.5 eV on Fe)", "starting_structure": "a calculated one, made by putting other elements into a structure from the Materials Project or the Crystallography Open Database and relaxing it with the learned potential PET-OMat"}, "values": {"band_gap_eV": 0.0, "sizes_of_the_largest_moments_within_atomic_spheres_μB": {"Fe": 3.54, "Pt": 0.12}}, "ground_state": {"method": "r²SCAN+U", "program": "dft", "energy_above_hull_meV_per_atom": 6, "band_gap_eV": 0.0, "band_gap_with_spin_orbit_eV": 0.0, "magnetic_order": "ferromagnetic", "kind_of_order_is_decided_in_this_method": false}, "notes_on_the_results": {"notes": ["It isn't counted as a half-metal in HSE06: the minority spin has a gap of 1.84 eV, but the Fermi level lies at or beyond its lower edge.", "HSE06's run for the gap ends with other moments than the ground state's: the net moment per formula unit goes from 4.91 to 4.15 μB.", "The remaining notes are on the crystal's structure and ground state.", "The magnetic order is undecided, since the lowest states are too close to rank with confidence.", "The ground state's Fermi level lies about 0.4 eV below a gap of about 0.9 eV, with 1 hole between them for every 14 atoms.", "The crystal comes out as a metal with its U, which suits insulators: a U favours moments, and an order of charges or orbitals that would open a gap can be missed.", "Spin–orbit coupling takes the ground state's density of states at the Fermi level from 0.40 to 0.49 per eV per atom."]}, "run_times": {"this_property": ["HSE06 single point with band energies, 2 runs (14 atoms, 90 k-points, bands at 8 k-points, spin-polarised): 6.2 to 7.8 min each on 16 vCPUs (AMD EPYC).", "PBEsol+U single point, 2 runs (14 atoms, 3×3×3 k-mesh, spin-polarised): 8 to 9 s each on 4 vCPUs (AMD EPYC).", "PBEsol+U search for the lowest filling of the orbitals (14 atoms, 3×3×3 k-mesh, spin-polarised, light settings): 13 s on 4 vCPUs (AMD EPYC).", "Together these used 3.8 vCPU-hours."]}}